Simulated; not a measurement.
{"formula": "Y2Cu7Al12", "space_group": "P-3", "property": "orbital make-up of the electronic states", "method": {"name": "r²SCAN, with Löwdin's projections of the states", "program": "our DFT code", "known_error": "In our tests on 61 crystals, our DFT code and VASP agreed within 0.05 eV on a centre and 1 point on a share nine times in ten, but another choice of orbitals often changes a share by 10 to 60% of itself, and typically moves a centre by 0.1 eV, or by 0.3 for an early metal's d and 0.7 for a metal's p."}, "notes": ["Our DFT code projects the states on free atoms' orbitals, made orthogonal by Löwdin's method, and our own script averages over energy, so counts and shares are approximate.", "A shell's centre is the mean energy of the middle 80% of its filled states, over all its element's atoms, and its marks are the means around their 10% and 90% points. Its count includes its share of the bonds, so a formally empty shell has one too.", "Energies are from the Fermi level, and states are counted down to −12 eV, or −17 for Y 4d and Al 3p. A shell may have gaps between its marks, so its centre is a mean and needn't be a level. Weight in a distant band can pull a mark far out, and the centre too.", "Densities of states are of both spins, and are converged to about 5%, except beside narrow peaks and in dips. Those at the Fermi level are averaged over about 0.1 eV, so beside a steep edge they take in its tail.", "The rest of the states lies in shells that aren't named, such as most elements' outer s, or in no orbital, as between the atoms. Most metals' empty p shells aren't projected on, so their neighbours' counts and shares take in part of that weight.", "The d shell of Y is wide enough to take in part of the neighbours' states, so its weight in the filled states and at the Fermi level can be too high."], "values": {"filled_shells": {"Y 4d": {"electrons_per_atom": 2.2, "centre_eV": -2.54, "lower_mark_eV": -6.2, "upper_mark_eV": -0.4}, "Cu 3d": {"electrons_per_atom": 9.7, "centre_eV": -4.09, "lower_mark_eV": -4.9, "upper_mark_eV": -3.2}, "Al 3p": {"electrons_per_atom": 2.4, "centre_eV": -3.77, "lower_mark_eV": -7.9, "upper_mark_eV": -0.8}}, "states_at_the_fermi_level_per_eV_per_atom": 0.3, "mean_states_per_eV_per_atom_in_ranges_from_the_fermi_level": {"−1.5 to 0 eV": 0.35, "−0.3 to 0 eV": 0.31, "0 to 0.3 eV": 0.31, "0 to 1.5 eV": 0.32}, "shares_at_the_fermi_level_percent": {"Al 3p": 50, "Y 4d": 17, "Cu 3d": 7, "the rest": 26}, "states_at_the_fermi_level_per_eV_per_atom_of_its_element": {"Y 4d": 0.54, "Cu 3d": 0.06, "Al 3p": 0.26}}, "structure": {"cell": {"a": 9.94, "c": 3.908}, "sites": [["Y", "2d", "1/3", "2/3", 0.2386], ["Cu", "1a", 0, 0, 0], ["Cu", "6g", 0.1214, 0.412, 0.743], ["Al", "6g", 0.05, 0.6166, 0.7479], ["Al", "6g", 0.1149, 0.8493, 0.2428]], "relaxed_in": "r²SCAN", "starting_structure": "a calculated one from the Alexandria database"}, "ground_state": {"method": "r²SCAN", "program": "our DFT code", "energy_above_hull_meV_per_atom": 64, "magnetic_order": "none"}, "notes_on_the_results": {"notes": ["Within 1.5 eV of the Fermi level the density of states, per eV and atom and averaged over about 0.1 eV, is highest (0.41) at +1.30 eV. Within 1.5 eV of the Fermi level it is lowest (0.25) at +0.55 eV."]}, "run_times": {"this_property": ["Our DFT code, r²SCAN single point with density of states (21 atoms, 144 k-points, 1,088-point k-mesh for the density of states): 33 s on 16 vCPUs (AMD EPYC)."]}}